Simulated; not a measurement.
{"property": "core-level binding energies and their shifts (XPS)", "surface": "bare Cu(111)", "species": "SbMe3 (trimethylantimony), adsorbed whole. Its Sb is bonded to 3 Cu of the surface, in a hollow with an atom of the next layer beneath it.", "structure_from": "r²SCAN+rVV10 in our DFT code relaxed it, after a search with a learned potential. It's the lowest structure found in which the adsorbate stays whole, and its reactions, which may lead lower, weren't searched for. In that functional it lies at -1.54 eV from the clean slab and the free adsorbate.", "series": ["Core levels after adsorption of compounds of Sb on bare Cu(111), changing the ligands", "Core levels after adsorption of the compounds MMe3 on bare Cu(111), changing the central atom M", "Core levels after adsorption of SbMe3 on the metals, nitrides and oxides that meet in selective deposition, changing the surface"], "slab": "The slab was cut from the bulk crystal, with 4 atomic layers. The lowest 2 are held at the bulk's places. Here its cell has 64 Cu, Sb, 3 C and 9 H in all, on 0.88 nm², which makes 1.14 of the added species per nm².", "definition": "A binding energy is the energy that takes one electron out of that atom's core shell, with the other electrons relaxed and the nuclei held, as in the main line of an X-ray photoelectron spectrum (XPS). It counts from the Fermi level. For a shift from a gas, the clean face's work function is added. A shift is this line less the other, so that a positive one is a higher binding energy. Its initial-state part is the change in the depth of the shell's Kohn–Sham level without a hole, and its final-state part is the rest, which is negative where the hole is better screened. Satellites, multiplets and vibrations are left out.", "method": "Plane-wave PAW DFT in VASP 6.6.1, in r²SCAN, RPBE and PBEsol, all on that one structure, with a cutoff of 450 eV, real-space projectors, Gaussian smearing of 0.15 eV, a shifted 4×4 mesh, and the Coulomb kernel cut off across the vacuum. The PAW files are Cu, Sb_d_GW, C and H. Each energy is the difference of two self-consistent total energies, with and without the hole (ΔSCF). The hole is spherical and has no spin, and the rest of the core is frozen. The runs have no spin. The electron goes to the Fermi level. Our own classical correction, for a charge and its mirror image with the calculated dipole, takes out the repulsion of the hole's periodic images. Charges are Bader's, from critic2, and count the hole's own. They're only a rough guide to a shift, since a hole makes its atom's basin swell, and the border between two atoms of one element moves easily. So a species' gain of Bader electrons overstates what the hole draws from the slab, most of all where its atom is bonded to the surface. A bond here is a distance within about 0.4 Å of the sum of two covalent radii.", "scale": "The calculation gives only differences, so each functional is made to match one measured line of each element, which no shift depends on: Sb 3d5/2 at 528.2 eV from the Fermi level in antimony (as given by the X-Ray Data Booklet); C 1s at 290.84 eV in CH4 gas (as given by Wang and Chong, 2025); Cu 2p3/2 at 932.7 eV from the Fermi level in copper (as given by the X-Ray Data Booklet).", "known_errors": "Our lab check was on faces of metals, clean and with atoms or small molecules. r²SCAN missed 19 measured shifts of the substrate's own top atoms by 0.07 eV on average, or 20% of their mean size (RPBE by 0.06 eV and PBEsol by 0.06 eV), and by 0.1 at most, and had the right sign in 15 of the 15 of 0.2 eV or more. It missed 34 binding energies by 0.20 eV on average, or 0.05% (RPBE by 0.26 eV and PBEsol by 0.27 eV), and by 0.7 at most. In a change of those from one species or surface to another it missed by 0.29 eV, or 23% of the changes' mean size. That met our own marks. It had no case like this one, with such a species on this sort of substrate, so these values' errors may be larger. The scale of Sb is set in a metallic crystal, and carries over to other materials less well. On such scales r²SCAN's binding energies of gases were off from measurements by -0.1 to +0.1 eV for Sn, -1.2 to -0.3 eV for Ti, -1.1 to -0.3 eV for Cr, +0.3 to +0.4 eV for Fe and +0.2 to +0.9 eV for Co (at most 0.3%), and no other element was tested. A distance between such a line and another element's has that error too, and shifts between like compounds should be surer. On the molecules by which we chose the PAW files, r²SCAN's shifts differed on average from those of all-electron PySCF, whose whole core relaxes, by 0.01 eV for Sb (0%; 3 molecules; 0.03 eV in the final-state part alone), 0.05 eV for C (1%; 10 molecules; 0.03 eV in the final-state part alone) and 0.09 eV for Cu (16%; 3 molecules; 0.10 eV in the final-state part alone). In tests on Al, Cu or Ru, a line moved by 0.02 eV on average and 0.07 at most with the holes twice as far apart, at the same coverage (6 holes, in PBEsol); by 0.01 eV on average and 0.02 at most with a finer k-mesh (6 holes, in PBEsol); by 0.04 eV on average and 0.14 at most with a cutoff of 600 eV and exact projectors (6 holes, in r²SCAN). At the top of a tall species the holes' distance moved one by 0.11 eV. No thicker slab of a metal was tested. No shift of a surface species from a free molecule was checked against measurements, and such a one also has the error of the face's vacuum level. The lines are for this coverage, and include the field of the species in the other cells. In three PBEsol tests outside metals, a quarter of the coverage moved a line by 0.14 to 0.37 eV, or 14 to 27% of the species' change to the vacuum level. A line also depends on its structure: bonds 0.02 Å shorter moved one molecule's Hf 4f by 0.22 eV.", "substrate": {"about": "Its own lines are of a hole in a supercell of 64 atoms of the bulk crystal, at the slab's calculated lattice. The scales' crystals have lattices of their own, so even a pure metal's line can differ a little from the one that sets its scale.", "binding_energy_eV": {"Cu 2p3/2": {"r²SCAN": 932.8, "RPBE": 932.81, "PBEsol": 932.81}}, "clean_face's_work_function_eV": {"r²SCAN": 4.85, "RPBE": 4.61, "PBEsol": 4.92}, "work_function_with_the_species_in_r²SCAN_eV": 3.67}, "lines": [{"line": "Sb 3d5/2", "atom": "Sb1", "which_is": "Sb in SbMe3, bonded to 3 C, and to 3 Cu of the surface", "atoms_like_it_with_itself": 1, "bond_lengths_ang": {"C": [2.15, 2.15, 2.15], "surface Cu": [2.72, 2.72, 2.76]}, "height_over_the_clean_face's_outermost_heavy_atom_ang": 2.3, "binding_energy_eV": {"r²SCAN": 529.04, "RPBE": 529.06, "PBEsol": 529.02}, "shifts": [{"from": "free SbMe3's Sb bonded to 3 C", "eV": {"r²SCAN": -0.47, "RPBE": -0.66, "PBEsol": -0.49}, "initial-state_part_in_r²SCAN_eV": 2.15, "final-state_part_in_r²SCAN_eV": -2.62}], "in_r²SCAN": {"bader_charge_without_and_with_the_hole_e": [1.17, 1.12], "species'_gain_of_bader_electrons_with_the_hole": 0.74, "correction_for_the_hole's_images_already_included_eV": -0.03}}, {"line": "C 1s", "atom": "C2", "which_is": "C in SbMe3, bonded to 3 H and Sb", "atoms_like_it_with_itself": 3, "bond_lengths_ang": {"H": [1.09, 1.09, 1.09], "Sb": [2.15]}, "height_over_the_clean_face's_outermost_heavy_atom_ang": 3.4, "binding_energy_eV": {"r²SCAN": 284.25, "RPBE": 284.28, "PBEsol": 284.25}, "shifts": [{"from": "free SbMe3's C bonded to 3 H and Sb", "eV": {"r²SCAN": -0.66, "RPBE": -0.85, "PBEsol": -0.69}, "initial-state_part_in_r²SCAN_eV": 1.51, "final-state_part_in_r²SCAN_eV": -2.17}], "in_r²SCAN": {"bader_charge_without_and_with_the_hole_e": [-0.46, -1.25], "species'_gain_of_bader_electrons_with_the_hole": 0.56, "correction_for_the_hole's_images_already_included_eV": -0.08}}, {"line": "Cu 2p3/2", "atom": "Cu3", "which_is": "surface Cu bonded to 9 Cu, and to Sb of the species", "atoms_like_it_with_itself": 3, "bond_lengths_ang": {"Cu": "2.49 to 2.54", "species Sb": [2.72]}, "height_over_the_clean_face's_outermost_heavy_atom_ang": 0.0, "binding_energy_eV": {"r²SCAN": 932.85, "RPBE": 932.85, "PBEsol": 932.84}, "shifts": [{"from": "the substrate's own line", "eV": {"r²SCAN": 0.05, "RPBE": 0.04, "PBEsol": 0.03}, "initial-state_part_in_r²SCAN_eV": 0.0, "final-state_part_in_r²SCAN_eV": 0.05}], "in_r²SCAN": {"bader_charge_without_and_with_the_hole_e": [-0.04, 0.46], "correction_for_the_hole's_images_already_included_eV": 0.0}}], "agreement_of_the_functionals": {"shifts_whose_sign_they_agree_on": 2, "shifts_whose_sign_they_disagree_on": 0, "other_shifts_within_0.1_eV_of_zero_in_one_or_more": 1, "their_mean_span": "0.13 eV, or 33% of the shifts' mean size"}, "clean_face's_top_atoms'_binding_energies_in_r²SCAN_eV": ["Cu bonded to 9 Cu, 0.0 Å deep: 932.48", "Cu bonded to 12 Cu, 2.0 Å deep: 932.77"], "structure": {"about": "In Å, with z along the outward normal. The atoms with lines are numbered, and the rest of the species and the slab's nearest atoms follow.", "cell_ang": [[10.07, 0.0, 0.0], [-5.035, 8.721, 0.0], [0.0, 0.0, 21.0]], "atoms": ["Sb1 0.00 0.00 0.00", "C2 1.87 -0.20 1.05", "Cu3 -1.22 -0.75 -2.31", "C -0.76 1.71 1.07", "H -0.68 1.51 2.14", "H -1.79 1.86 0.78", "H -0.17 2.58 0.80", "H 2.52 0.62 0.75", "H 2.33 -1.15 0.77", "H 1.67 -0.17 2.12", "C -1.09 -1.53 1.06", "H -0.94 -1.38 2.13", "H -2.14 -1.45 0.80", "H -0.71 -2.50 0.75", "Cu -2.46 -0.03 -4.35", "Cu -1.21 -2.20 -4.35", "Cu 1.30 -0.75 -2.32", "Cu -2.48 -2.93 -2.33", "Cu -3.74 -0.75 -2.32", "Cu 0.05 1.44 -2.31", "Cu 0.04 -2.94 -2.34", "Cu -2.49 1.44 -2.33", "Cu 0.05 -0.03 -4.39", "Cu 2.57 1.44 -2.34", "Cu -1.22 3.62 -2.33", "Cu -6.25 -0.75 -2.33", "Cu -1.20 2.15 -4.35", "Cu -3.73 -2.21 -4.36", "Cu 1.30 -2.20 -4.36", "Cu 2.56 -2.93 -2.32"]}, "run_times": ["the ground state of a slab in VASP, in PBEsol and then RPBE and then r²SCAN (77 atoms): 2,979 s on 16 vCPUs (AMD EPYC).", "a core hole of a slab in VASP, in PBEsol and then RPBE and then r²SCAN, 3 runs (77 atoms): 2,797 to 3,508 s each on 16 vCPUs (AMD EPYC, Intel Xeon)."]}